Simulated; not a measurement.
{"formula": "MoSb2S", "space_group": "C2/m", "property": "optical response and colour of a metal", "method": {"name": "r²SCAN", "program": "dft", "known_error": "In our tests on 21 metals, its reflectance near 633 nm missed the measured one by 4 percentage points in the median, but by 19 to 28 in copper, TiN and AuAl₂, and in an earlier test by 38 in VN."}, "notes": ["The spectrum is that of independent particles, without local fields or spin–orbit coupling. The free electrons' damping isn't calculated, but taken as 0.1 eV. The transitions between bands are smeared by 0.1 eV, and their lifetimes, which would smooth peaks and dips, are left out.", "A reflectance is a flat surface's at normal incidence, and the colour is that of its mirror reflection in daylight. They and ε are means over polarisations. The film is free-standing and has that mean ε, and the sunlight is AM1.5G. The sphere is far smaller than the wavelength, and a value for a range is a mean over photon energy.", "The lowest plasmon is taken as the first energy at which ε₁ rises through zero with an ε₂ under 2, or under 5 if that zero is sharp. The strongest peak of energy loss can lie far higher. Over 8 eV ε₁ often grazes zero, so the plasmon can be many eV wide, and another zero could have counted. Its energy hasn't been tested against measurement."], "structure": {"cell": {"a": 36.885, "b": 6.446, "c": 6.583, "beta": 94.29}, "sites": [["Mo", "4i", 0.122, 0, 0.3278], ["Mo", "4i", 0.3779, 0, 0.6715], ["Mo", "8j", 0.1279, 0.2505, 0.6671], ["Sb", "4i", 0.0109, 0, 0.7971], ["Sb", "4i", 0.0863, 0, 0.9222], ["Sb", "4i", 0.4137, 0, 0.078], ["Sb", "4i", 0.4893, 0, 0.2032], ["Sb", "8j", 0.1629, 0.2503, 0.0729], ["Sb", "8j", 0.2389, 0.2256, 0.203], ["S", "4i", 0.1714, 0, 0.5831], ["S", "4i", 0.3285, 0, 0.4174], ["S", "8j", 0.0784, 0.25, 0.4125]], "relaxed_in": "r²SCAN", "starting_structure": "a measured one from the Crystallography Open Database"}, "values": {"unscreened_plasma_energy_of_free_electrons_eV": 2.16, "least_unscreened_plasma_energy_over_polarisations_eV": 0.42, "polarisation_of_plasmon_and_onset": "in the direction in which the crystal conducts best", "lowest_plasmon_eV": 18.77, "interband_onset_eV": null, "reflectance_percent": {"450 nm": 49, "550 nm": 48, "633 nm": 47, "650 nm": 46}, "permittivity_at_633_nm": {"ε1": 14, "ε2": 16}, "interband_ε2": {"0.5 eV": 12, "0.75 eV": 21, "1 eV": 11, "1.25 eV": 9.3, "1.5 eV": 10, "2 eV": 16, "3 eV": 17, "5 eV": 11}, "colour_CIELAB": {"L*": 75, "a*": -1, "b*": -1, "C*": 1}, "sunlight_absorbed_by_an_opaque_piece_percent": 54, "daylight_through_a_10_nm_film_percent": 24, "width_of_hyperbolic_range_eV": 0.09, "absorption_of_a_small_sphere_in_water_um2_per_um3": {"400 to 700 nm": 9.0, "700 to 1350 nm": 3.1}, "mean_interband_ε2_from_800_to_2500_nm": 13}, "ground_state": {"method": "r²SCAN", "program": "dft", "energy_above_hull_meV_per_atom": 0, "magnetic_order": "none"}, "notes_on_the_results": {"notes": ["The free electrons' plasma energy is 2.16 eV (3.5 along b, 1.2 at 5° from c and 0.4 nearly perpendicular to the bc plane). The plasmon is given for light polarised in the direction in which the crystal conducts best. That polarisation's ε₁ first rises through zero at 0.56 eV, but with an ε₂ of 36 that is too damped to count as a plasmon. The lowest zero that is sharp, or has little loss, is the plasmon at 18.77 eV.", "Up to 8 eV, the mean ε₂ of the transitions between bands has local peaks of 22 at 0.7 eV and 19 at 2.6 eV. For light polarised in the direction in which the crystal conducts best, the ε₂ of the transitions between bands is already over 1 at 0.3 eV, the lowest energy that is looked at, so no onset is given. A clear window, in which it stays under 1 just above the plasmon, is looked for only where the plasmon lies under 5 eV.", "At 633 nm, by axis, ε is 7.3 + 23i along b, 16 + 9.5i at 12° from c and 20 + 15i at 16° from a. Depending on the polarisation, the reflectance runs from 41 to 52%, a contrast of 12 points by the unrounded values.", "The absorption of a small sphere of it in water has no strong, clear peak between 0.5 and 5 eV, but rises to 51 μm² per μm³ by 5 eV. The sphere's plasmon needs ε₁ near −3.5 and a small ε₂.", "From 0.3 eV, the lowest energy that is looked at, to 0.39 eV the crystal is hyperbolic: ε₁ is negative for one polarisation and positive for another, and in both larger in size than ε₂. The loss matters least at 0.30 eV, where ε is −101 + 80i along b and 16 + 6.5i at 17° from a. Its upper end is set by the negative ε₁, and just beyond it ε is −45 + 46i along b."]}, "run_times": {"this_property": ["r²SCAN single point with independent-particle optics (32 atoms, 100 k-points, 256 empty bands): 9.3 h on 16 vCPUs (AMD EPYC)."]}}